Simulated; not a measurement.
{"formula": "B6P", "space_group": "R-3m", "property": "vacancy", "of": {"defect": "P vacancy", "charge": 0}, "method": {"name": "r²SCAN supercell, relaxed in a fixed cell", "program": "dft", "known_error": "In 25 pure metals the vacancy's energy was 0.3 eV from the measured one on average and up to 1.1 eV off, and five vacancies other than O's in compounds with a gap were 0.2 to 1.1 eV too low; no alloy or metallic compound was checked, and of magnetic compounds only two oxides, whose O vacancies were 0.3 and 0.9 eV too high."}, "notes": ["It is in a supercell of 112 atoms that repeats every 10.5 Å.", "In the compound the chemical potential of P is at most its element's, and wherever it is lower, the vacancy costs less by as much.", "Only the neutral defect was calculated, though in a crystal with a gap a charged one may cost less.", "The remaining notes are on the crystal's structure and ground state.", "The gap in r²SCAN is typically 20 to 30% too narrow, by our tests."], "values": {"formation_energy_with_its_atom_put_in_its_element_eV": 6.51, "the_same_with_no_atom_moved_eV": 6.69, "element_as": "black P (space group Cmce; measured enthalpies usually start from red P or else from white P, which lies higher)", "change_of_net_moment_muB": 1.0}, "structure": {"cell": {"a": 5.98, "c": 11.829}, "sites": [["B", "18h", 0.1046, 0.8954, 0.3826], ["B", "18h", 0.1555, 0.8445, 0.5284], ["P", "6c", 0, 0, 0.0949]], "relaxed_in": "r²SCAN", "starting_structure": "a calculated one from the Materials Project"}, "ground_state": {"method": "r²SCAN", "program": "dft", "energy_above_hull_meV_per_atom": 0, "magnetic_order": "none"}, "notes_on_the_results": {"notes": ["Relaxing moves the nearest atoms: 3 B by 0.01 Å inwards; 1 P by 0.10 Å outwards.", "The crystal's gap in r²SCAN is 2.67 eV, and the vacancy leaves 1.0 electrons in it, about 0.8 eV above the valence band, and 1.0 empty states in it, about 1.9 eV above the valence band. Further empty levels lie down to about 0.2 eV under the conduction band.", "A learned potential (PET-OMat) gave DFT its first guess, and found no other low minimum by pushing the atoms around this vacancy."]}, "run_times": {"this_property": ["The learned potential PET-OMat, relaxations of a supercell with a vacancy (111 atoms, 1 defect position): 44 s on 16 vCPUs (Intel Xeon).", "r²SCAN relaxation in a fixed cell, 3 runs (9 k-points): from 18 s (111 atoms, 6 steps) to 41 s (111 atoms, spin-polarised, 5 steps) on 16 vCPUs, summing to 83 s.", "r²SCAN single point, 4 runs (111 atoms, spin-polarised): from 20 s (9 k-points) to 39 s (3×3×3 k-mesh) on 16 vCPUs (AMD EPYC), summing to 1.7 min.", "r²SCAN single point, 2 runs (14 atoms): 5 s (72 k-points) and 6 s (6×6×6 k-mesh) on 4 vCPUs (AMD EPYC).", "Together these used 62 vCPU-minutes.", "Its runs, timed or not, include those on the perfect crystal, but not any shared ones behind its element's energy."]}}